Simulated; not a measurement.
{"formula": "FeS", "space_group": "P4/nmm", "property": "quasiparticle band gap", "method": {"name": "G₀W₀ from r²SCAN+U, without phonons or spin–orbit coupling", "program": "VASP 6.6.1", "known_error": "We have no test of this start against measurement, and in our tests on 16 magnetic insulators of 3d metals, G₀W₀ from r²SCAN missed the measured gap, mostly an optical one, by 0.35 eV on average and by 1.1 at worst, and was usually too narrow, but in one more, which r²SCAN leaves nearly without a gap, it was 2.3 eV too narrow."}, "notes": ["The remaining notes are on the crystal's structure and ground state.", "In square sheets of Fe in tetrahedra, r²SCAN gives moments that are too large, and often a gap. Real crystals with such sheets are mostly metals, with smaller moments or, as in FeSe and LiFeAs, no magnetic order.", "r²SCAN+rVV10 can choose the wrong magnetic order, or give one to a crystal that really has none."], "caution": "The crystal's structure or ground state is in some doubt; see the notes after the results.", "structure": {"origin_choice": 2, "cell": {"a": 3.824, "c": 5.024}, "sites": [["Fe", "2a", 0.75, 0.25, 0], ["S", "2c", 0.25, 0.25, 0.2506]], "relaxed_in": "r²SCAN+rVV10", "starting_structure": "a measured one from the Crystallography Open Database"}, "values": {"band_gap_eV": null}, "ground_state": {"method": "r²SCAN+rVV10", "program": "our DFT code", "energy_above_hull_meV_per_atom": 0, "band_gap_eV": 0.55, "magnetic_order": "antiferromagnetic"}, "notes_on_the_results": {"notes": ["G₀W₀ gives no result. VASP's gap in r²SCAN, on its k-mesh, is 0.23 eV where the ground state's is 0.64, so its run settled in another state. On 8 k-points and with the smallest basis, G₀W₀'s gap is 1.13 eV, which isn't counted.", "The remaining notes are on the crystal's structure and ground state.", "Its volume ends 8% larger than in the measured structure from which it began, which is beyond the usual error.", "Only estimates put some other structures of this formula higher, so one may still be lower. They rest partly on stored DFT results in our DFT code's r²SCAN, shifted by a fit to the scale of our DFT code's r²SCAN+rVV10, and partly on structures that a learned potential relaxed, and DFT didn't.", "In its magnetic order, a distortion strains the crystal by up to 2.0%, which is averaged out in the structure that is given."]}, "run_times": {"this_property": ["Our DFT code, r²SCAN+rVV10 single point with band energies (8 atoms, 245 k-points, bands at 13 k-points, spin-polarised): 8 s on 16 vCPUs (AMD EPYC)."]}}